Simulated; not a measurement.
{"formula": "VTeSe", "space_group": "C2/m", "property": "magnetic ground state among collinear orders", "method": {"name": "r²SCAN+rVV10", "program": "dft", "known_error": "On metals of V to Ni other than oxides and halides in our tests, it told rightly whether a magnet has a net moment or is an antiferromagnet in 82 of 96, made strong magnets' net moments 14% too large on average, and gave moments to 13 of 22 that have no magnetic order. Its competing phases and elements may have used any of our builds. Put on one zero, their energies agreed within 0.13 meV per atom in nine of ten, but about one magnetic run in fifty ended in another state."}, "notes": ["The moments are spins alone, and a site's is that within a sphere whose radius is about 0.4 of its atom's shortest bond.", "The values with spin–orbit coupling rest on a further run, with no atom moved and the spins started along c. All the others leave it out.", "Plain r²SCAN's moments in the antiferromagnetic metals that we tested were about right where the measured ones are large, but 1 to 2 μB too high where those are about 2 μB or less. Plain r²SCAN also gives moments, small or large, to many metals that have no magnetic order.", "Without a U, r²SCAN+rVV10 can turn an insulating sulfide or selenide with moments into a metal, as r²SCAN did GaV₄S₈ in our tests, though most such metals had no gap in HSE06 either."], "caution": "Some of these results are doubtful; see the notes after them.", "structure": {"cell": {"a": 13.245, "b": 3.385, "c": 6.449, "beta": 99.97}, "sites": [["V", "4i", 0.2452, 0, 0.2948], ["Te", "4i", 0.1314, 0, 0.8892], ["Se", "4i", 0.3753, 0, 0.6187]], "relaxed_in": "r²SCAN+rVV10", "starting_structure": "a calculated one from the Alexandria database"}, "values": {"magnetic_order": "antiferromagnetic", "kind_of_order_is_decided_in_this_method": false, "net_moment_μB_per_formula_unit": 0.0, "site_moments_μB": {"V": [1.42, -1.42], "Te": [0.12, -0.12], "Se": [0.11, -0.11]}, "with_spin_orbit": {"sizes_of_spin_moments_μB": {"V": 1.44}}, "without_it_on_the_same_k_points": {"sizes_of_spin_moments_μB": {"V": 1.43}}, "list_of_orders": [{"order": "the ground state's order (spins opposed in none of the V–V pairs at 3.13 Å, none at 4.18 Å and all at 6.86 Å)", "energy_meV_per_magnetic_atom": -0.2}, {"order": "parallel spins", "energy_meV_per_magnetic_atom": 0}, {"order": "spins opposed in none of the V–V pairs at 3.13 Å, all at 4.18 Å and none at 6.86 Å", "energy_meV_per_magnetic_atom": 43}, {"order": "spins opposed in none of the V–V pairs at 3.13 Å, all at 4.18 Å and all at 6.86 Å", "energy_meV_per_magnetic_atom": 45}, {"order": "spins opposed in all of the V–V pairs at 3.13 Å, none at 4.18 Å and all at 6.86 Å", "energy_meV_per_magnetic_atom": 117}]}, "ground_state": {"method": "r²SCAN+rVV10", "program": "dft", "energy_above_hull_meV_per_atom": 76}, "notes_on_the_results": {"notes": ["By their coarse meshes of k-points, the list's energies can be several meV off.", "The magnetic order is undecided, since the lowest states are too close to rank with confidence. One of them has a net moment of 1.3 μB per formula unit, and the values are for another. Spins are parallel out to 6.77 Å, and opposed in all of the V–V pairs at 6.81 Å and in all at 6.84 Å. The spins form alternating (100) layers, 6.5 Å apart.", "This is the lowest state found from 18 collinear starts. The list's distances and energies, per V, are from rougher runs with fewer k-points, on the structure relaxed from parallel spins. With the two compared states relaxed and with the full k-points, this state lies 0.8 meV per V below parallel spins. The list leaves out further states, from +90 up."]}}